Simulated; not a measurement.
{"formula": "Y2C", "space_group": "R-3m", "property": "relaxed structure and ground state", "method": {"name": "revPBE", "program": "dft", "in_general": "The crystal is relaxed with density functional theory in a plane-wave PAW code, using revPBE, a GGA functional, with spin. DFT starts from a learned potential's guess (PET-MAD or PET-OMat) where that lies near the starting structure, and from the starting structure too where the guess goes far. A few collinear magnetic orders are tried wherever a moment survives, and the relaxation keeps the starting symmetry unless such an order lowers it. All this is at 0 K, for perfectly ordered crystals, without zero-point energy, spin–orbit coupling, a Hubbard U or long-range dispersion forces."}, "caution": "Some of these results are doubtful; see the notes after them.", "structure": {"cell": {"a": 3.632, "c": 18.518}, "sites": [["Y", "6c", 0, 0, 0.2606], ["C", "3a", 0, 0, 0]], "relaxed_in": "revPBE", "starting_structure": "a measured one from the Crystallography Open Database", "before_relaxation": {"space_group": "R-3m", "cell": {"a": 3.625, "c": 17.964}, "sites": [["Y", "6c", 0, 0, 0.2579], ["C", "3a", 0, 0, 0]]}}, "values": {"volume_Å3_per_atom": 23.51, "density_g_per_cm3": 4.47, "formation_energy_eV_per_atom": -0.306, "band_gap_eV": 0.0, "magnetic_order": "ferromagnetic", "net_spin_moment_μB_per_formula_unit": 0.41, "largest_atomic_spin_moment_μB": 0.04}, "measured": ["Measured at an unlisted temperature: a = 3.625 Å and c = 17.964 Å (Maehlen et al., Journal of Alloys and Compounds 351, 151, 2003; COD 1531888). The relaxed volume is 3.5% larger. In the measured cell, the relaxed fractional coordinates put every atom within 0.05 Å of its measured place."], "notes_on_the_results": {"notes": ["Relaxed Y₂C: space group R-3m, 3 atoms in the primitive cell, 23.51 Å³ per atom, 4.47 g/cm³", "Neighbours: Y has 3 C at 2.49 Å and 9 Y (3 at 3.41 and 6 at 3.63 Å). C has 6 Y at 2.49 Å [CY₆ octahedron, angles 86 to 94°].", "The strongest bonds, judged by their lengths, form layers, and the shortest contact between those is Y–Y at 4.06 Å.", "Formation energy: −0.306 eV per atom, from hcp Y (space group P6_3/mmc) and graphite (space group P6_3/mmc).", "Magnetism: undecided, since the lowest states are too close to rank with confidence. One has opposed spins and no net moment, and the results here are for another, which is ferromagnetic, with a net moment of 0.41 μB per formula unit (μ₀M = 0.067 T). The moments within atomic spheres, whose radii are about 0.4 of each atom's shortest bond and so grow with it, are Y 0.04 μB. DFT often gives a metal weak moments that the real one lacks, so these may not be real.", "This is the lowest state found from seven collinear starts. On the structure relaxed from parallel spins, rougher runs with fewer k-points give the states these energies in meV per Y: parallel, 0; opposed spins that lie mostly between the atoms, +2.5; no moments, +8.9. With each relaxed and with the full k-points, the best other state lies 3.1 meV per Y higher. Most of the moment lies outside the spheres of the atoms that count as magnetic, so these energies aren't couplings between those atoms' spins, and aren't counted as such.", "Band gap (revPBE): none, so it is a metal. The density of states at the Fermi level, averaged over about 0.1 eV, is 0.53 per eV per atom. Its spin polarisation is 10%, in favour of the minority spin."]}, "run_times": {"this_calculation": ["revPBE single point, 11 runs: from 3 s (3 atoms, 196 k-points, spin-polarised) to 25 s (6 atoms, 2,000 k-points, spin-polarised) on 4 vCPUs, summing to 80 s.", "revPBE relaxation, 5 runs: from 4 s (3 atoms, 500 k-points, 4 steps) to 37 s (3 atoms, 4,000 k-points, spin-polarised, 5 steps) on 4 vCPUs, summing to 86 s.", "revPBE relaxation (3 atoms, 2,916 k-points, spin-polarised, 5 steps): 20 s on 16 vCPUs (Intel Xeon).", "revPBE single point with band energies (3 atoms, 4,000 k-points, bands at 300 k-points, spin-polarised): 19 s on 4 vCPUs (Intel Xeon).", "Together these used 18 vCPU-minutes."]}}